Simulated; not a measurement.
{"formula": "RuC4O4", "space_group": "Ibam", "property": "phonon spectrum", "method": {"name": "harmonic phonons by finite displacements in r²SCAN+rVV10", "program": "Our DFT code for the forces and phonopy 4.13 for the interpolation, with our own scripts for the force constants and sums", "known_error": "In our tests of r²SCAN, 11 of 136 crystals with a measured structure had an imaginary mode, and in 7 crystals whose lowest mode was at 20i to 73i cm⁻¹, VASP's lay within 9 cm⁻¹ of it."}, "notes": ["The LO–TO splitting is from Born charges and ε∞ found by perturbation theory in our DFT code with r²SCAN.", "The zone's boundary is listed only where a wave doubles the cell.", "A negative frequency is an imaginary one.", "Wavevectors q are in the reciprocal axes of the conventional cell. After ≡ comes the shortest equivalent one.", "The remaining notes are on the crystal's structure and ground state.", "The gap in r²SCAN+rVV10 is typically 20 to 30% too narrow, by our tests."], "caution": "Some of these results are doubtful; see the notes after them.", "values": {"has_imaginary_modes": null, "highest_frequency_cm-1": 2178, "optical_frequencies_at_gamma_cm-1": [44, 47, 49, 56, 66, 67, 82, 86, 90, 91, 95, 99, 113, 119, 121, 136, 149, 162, 231, 362, 364, 401, 403, 408, 411, 436, 437, 456, 462, 466, 467, 475, 477, 482, 485, 516, 517, 542, 604, 606, 611, 612, 653, 2003, 2014, 2018, 2029, 2065, 2068, 2082, 2177], "frequencies_at_zone_boundary_cm-1": {"q = (0, 0, 1) ≡ (0, 1, 0)": [-11, 13, 40, 40, 43, 45, 58, 66, 69, 77, 80, 86, 99, 99, 99, 107, 121, 124, 132, 154, 161, 231, 360, 367, 401, 403, 410, 417, 435, 437, 457, 462, 464, 467, 476, 477, 482, 483, 516, 518, 542, 603, 606, 609, 621, 654, 2000, 2009, 2032, 2050, 2079, 2084, 2098, 2177], "q = (1/2, 1/2, 0)": [20, 28, 39, 43, 50, 60, 61, 63, 66, 68, 69, 93, 95, 103, 104, 105, 117, 121, 121, 161, 163, 231, 359, 363, 402, 404, 411, 418, 435, 436, 458, 461, 465, 467, 476, 476, 484, 485, 515, 516, 543, 608, 609, 615, 619, 653, 2009, 2017, 2036, 2053, 2078, 2088, 2092, 2177], "q = (0, 1/2, 1/2)": [31, 31, 44, 44, 67, 67, 79, 79, 82, 82, 87, 87, 97, 97, 110, 110, 121, 121, 159, 159, 177, 177, 363, 363, 404, 404, 409, 409, 457, 457, 460, 460, 461, 461, 466, 466, 476, 476, 517, 517, 605, 605, 613, 613, 654, 654, 2010, 2010, 2034, 2034, 2064, 2064, 2113, 2113], "q = (1/2, 0, 1/2)": [43, 43, 57, 57, 67, 67, 68, 68, 80, 80, 93, 93, 95, 95, 101, 101, 122, 122, 161, 161, 176, 176, 361, 361, 405, 405, 412, 412, 457, 457, 461, 461, 461, 461, 466, 466, 475, 475, 516, 516, 610, 610, 615, 615, 647, 647, 2024, 2024, 2041, 2041, 2067, 2067, 2098, 2098]}, "dispersion_cm-1": {"(ζ, 0, 0)": {"ζ = 0": [0, 0, 0, 44, 47, 49, 56, 67, 67, 82, 85, 90, 92, 95, 99, 113, 119, 121, 136, 149, 162, 231, 362, 364, 401, 403, 411, 417, 436, 437, 456, 462, 466, 467, 475, 477, 482, 485, 516, 517, 542, 604, 610, 612, 619, 653, 2014, 2016, 2029, 2065, 2068, 2082, 2094, 2177], "ζ = 1/2*": [24, 24, 43, 44, 46, 52, 60, 66, 68, 70, 73, 93, 95, 100, 101, 105, 121, 121, 123, 160, 162, 230, 359, 363, 401, 405, 412, 417, 435, 436, 458, 461, 462, 468, 475, 476, 484, 485, 516, 516, 543, 608, 609, 616, 618, 652, 2011, 2017, 2035, 2050, 2079, 2088, 2092, 2176], "ζ = 1": [-11, 13, 40, 40, 43, 45, 58, 66, 69, 77, 80, 86, 99, 99, 99, 107, 121, 124, 132, 154, 161, 231, 360, 367, 401, 403, 410, 417, 435, 437, 457, 462, 464, 467, 476, 477, 482, 483, 516, 518, 542, 603, 606, 609, 621, 654, 2000, 2009, 2032, 2050, 2079, 2084, 2098, 2177]}, "(0, ζ, 0)": {"ζ = 0": [0, 0, 0, 44, 47, 49, 56, 67, 67, 82, 85, 90, 91, 95, 99, 113, 119, 121, 136, 149, 162, 231, 362, 364, 401, 406, 408, 416, 436, 437, 456, 462, 466, 467, 475, 477, 482, 485, 516, 517, 542, 604, 606, 611, 621, 653, 2003, 2017, 2018, 2065, 2068, 2082, 2099, 2177], "ζ = 1/2*": [7, 9, 11, 42, 44, 56, 59, 60, 68, 80, 80, 83, 89, 108, 109, 109, 118, 122, 123, 157, 160, 231, 361, 366, 403, 403, 409, 415, 435, 437, 457, 462, 463, 470, 475, 478, 482, 484, 516, 517, 542, 604, 606, 610, 621, 653, 2002, 2012, 2022, 2060, 2074, 2082, 2098, 2177], "ζ = 1": [-11, 13, 40, 40, 43, 45, 58, 66, 69, 77, 80, 86, 99, 99, 99, 107, 121, 124, 132, 154, 161, 231, 360, 367, 401, 403, 410, 417, 435, 437, 457, 462, 464, 467, 476, 477, 482, 483, 516, 518, 542, 603, 606, 609, 621, 654, 2000, 2009, 2032, 2050, 2079, 2084, 2098, 2177]}, "(0, 0, ζ)": {"ζ = 0": [0, 0, 0, 44, 47, 49, 56, 67, 82, 85, 90, 90, 91, 95, 99, 113, 119, 121, 136, 149, 162, 231, 362, 364, 401, 403, 408, 411, 436, 437, 456, 462, 466, 467, 475, 477, 482, 485, 516, 517, 604, 606, 611, 612, 653, 654, 2003, 2014, 2018, 2029, 2065, 2068, 2082, 2177], "ζ = 1/2*": [29, 29, 39, 49, 65, 70, 78, 81, 83, 84, 88, 95, 96, 98, 98, 102, 122, 134, 152, 162, 175, 178, 362, 365, 402, 405, 410, 410, 457, 457, 460, 460, 460, 461, 464, 466, 475, 477, 517, 517, 605, 605, 611, 615, 650, 658, 2006, 2012, 2024, 2050, 2058, 2068, 2102, 2121], "ζ = 1": [-11, 13, 40, 40, 43, 45, 58, 66, 69, 77, 80, 86, 99, 99, 99, 107, 121, 124, 132, 154, 161, 231, 360, 367, 401, 403, 410, 417, 435, 437, 457, 462, 464, 467, 476, 477, 482, 483, 516, 518, 542, 603, 606, 609, 621, 654, 2000, 2009, 2032, 2050, 2079, 2084, 2098, 2177]}}, "density_of_states": {"bin_width_cm-1": 200, "percent_of_modes": [39, 5, 31, 10, 0, 0, 0, 0, 0, 0, 15], "percent_imaginary": "<0.1"}, "mean_frequency_cm-1": null, "zero_point_energy_meV_per_atom": null, "vibrational_entropy_J_per_K_mol_atoms": null, "isochoric_heat_capacity_J_per_K_mol_atoms": null}, "structure": {"cell": {"a": 6.768, "b": 13.975, "c": 5.726}, "sites": [["Ru", "4c", 0, 0, 0], ["C", "8j", 0.1211, 0.1257, 0], ["C", "8j", 0.2578, 0.9403, 0], ["O", "8j", 0.0904, 0.4045, 0], ["O", "8j", 0.1923, 0.1998, 0]], "relaxed_in": "r²SCAN+rVV10", "starting_structure": "a calculated one from the Materials Project"}, "ground_state": {"method": "r²SCAN+rVV10", "program": "our DFT code", "energy_above_hull_meV_per_atom": 230, "magnetic_order": "none"}, "notes_on_the_results": {"notes": ["The force constants are from frozen waves at 5 distinct wavevectors, on a superlattice that is at least 11 Å across. One more wave was calculated, where the interpolation was imaginary.", "It isn't settled whether any mode is imaginary. The lowest calculated mode is 11i cm⁻¹ at the zone-boundary point q = (0, 0, 1) ≡ (0, 1, 0). That mode's stiffness is within the calculation's noise of zero. It has 49% of its kinetic energy on Ru, 28% on O and 22% on C, and moves the atoms mostly along a.", "The optical frequencies at Γ are without the shift of the longitudinal modes, which takes none above the highest.", "The sums over the modes don't count as values, since they need every mode to be real, which is in doubt. With every imaginary mode taken as a real one of the same size, the sums over the zone give a mean frequency of 561 cm⁻¹, a zero-point energy of 104.2 meV per atom, and at 298 K an entropy of 23.7 and a heat capacity of 17.1 J/(K·mol of atoms). The lowest gap in the spectrum runs from 231 to 359 cm⁻¹.", "The dispersion's lines are in the reciprocal axes of the conventional cell, and run from Γ up to the wave that doubles the primitive cell. A point with * is interpolated, which is least sure for the lowest branches, and can make a real mode imaginary. At ζ = 0 the longitudinal modes have their shift for that direction. Here the interpolation may well make the lowest modes too soft."]}, "run_times": {"this_property": ["Our DFT code, r²SCAN+rVV10 single point (18 atoms, 128 k-points): 16 s on 4 vCPUs (AMD EPYC).", "Our DFT code, r²SCAN+rVV10 single point, 88 runs: from 11 s (18 atoms, 128 k-points) to 2.8 min (90 atoms, 48 k-points) on 16 vCPUs (AMD EPYC), summing to 54 min.", "Our DFT code, r²SCAN DFPT permittivity and Born charges with their ground state (18 atoms, 72 k-points, further k-points of its own for the field's response): 13 s on 16 vCPUs (AMD EPYC).", "phonopy, phonon spectrum and thermal properties from given force constants (18 atoms): 22 s on 4 vCPUs (Intel Xeon).", "phonopy, phonon density of states from given force constants (18 atoms): 9 s on 4 vCPUs (Intel Xeon).", "phonopy, phonon dispersion from given force constants (18 atoms): 1 s on 4 vCPUs (Intel Xeon).", "Together these used 15 vCPU-hours."]}}